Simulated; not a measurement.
{"formula": "Nb5Ge3", "space_group": "I4/mcm", "property": "relaxed structure and ground state", "method": {"name": "SCAN", "program": "VASP 6.6.1", "in_general": "The crystal is relaxed with density functional theory in VASP, a plane-wave PAW code, using SCAN, a meta-GGA functional, with spin. DFT starts from a learned potential's guess (PET-MAD or PET-OMat) where that lies near the starting structure, and from the starting structure too where the guess goes far. A few collinear magnetic orders are tried wherever a moment survives, and the relaxation keeps the starting symmetry unless such an order lowers it. All this is at 0 K, for perfectly ordered crystals, without zero-point energy, spin–orbit coupling, a Hubbard U or long-range dispersion forces. VASP gives the energies, forces and stresses, and our own optimiser moves the atoms and the cell, with the stress corrected for the finite cutoff."}, "structure": {"cell": {"a": 10.159, "c": 5.114}, "sites": [["Nb", "4b", 0, 0.5, 0.25], ["Nb", "16k", 0.076, 0.2221, 0], ["Ge", "4a", 0, 0, 0.25], ["Ge", "8h", 0.1652, 0.6652, 0]], "relaxed_in": "SCAN", "starting_structure": "a calculated one from the Materials Project", "before_relaxation": {"space_group": "I4/mcm", "cell": {"a": 10.213, "c": 5.162}, "sites": [["Nb", "4b", 0, 0.5, 0.25], ["Nb", "16k", 0.0757, 0.2223, 0], ["Ge", "4a", 0, 0, 0.25], ["Ge", "8h", 0.1652, 0.6652, 0]]}}, "values": {"volume_Å3_per_atom": 16.5, "density_g_per_cm3": 8.59, "formation_energy_eV_per_atom": -0.588, "band_gap_eV": 0.0, "magnetic_order": "none"}, "notes_on_the_results": {"notes": ["Relaxed Nb₅Ge₃: space group I4/mcm, 16 atoms in the primitive cell, 16.50 Å³ per atom, 8.59 g/cm³", "Neighbours: Nb1 has 10 Nb (2 at 2.56 and 8 at 3.19 Å) and 4 Ge at 2.70 Å. Nb2 has 6 Ge (1 at 2.69, 3 at 2.71 and 2 at 2.94 Å) and 9 Nb at 2.90 to 3.37 Å. Ge1 has 2 Ge at 2.56 Å and 8 Nb at 2.71 Å. Ge2 has 10 Nb at 2.69 to 2.94 Å.", "Formation energy: −0.588 eV per atom, from bcc Nb (space group Im-3m) and Ge (space group Fd-3m).", "Magnetism: no moments. No lower state came from starting with parallel spins.", "Band gap (SCAN): none, so it is a metal. The density of states at the Fermi level, averaged over about 0.1 eV, is 0.46 per eV per atom."]}, "run_times": {"this_calculation": ["VASP, SCAN single point, 2 runs (16 atoms, light settings): 8.7 min (96 k-points) and 46 min (24 k-points, spin-polarised) on 4 vCPUs.", "VASP, SCAN single point, 2 runs (16 atoms): 6.8 min (160 k-points) and 17 min (96 k-points, spin-polarised, light settings) on 16 vCPUs.", "The learned potential PET-OMat, finite-difference Hessian to precondition DFT's relaxation, 2 runs (16 atoms): 11 to 12 s each on 4 vCPUs (AMD EPYC).", "VASP, SCAN relaxation, 2 runs (16 atoms): 18 min (81 k-points, 4 steps) and 20 min (160 k-points, 3 steps) on 16 vCPUs (Intel Xeon).", "VASP, SCAN single point with band energies (16 atoms, 160 k-points, bands at 82 k-points): 15 min on 16 vCPUs (AMD EPYC).", "Together these used 24 vCPU-hours."]}}